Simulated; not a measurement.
{"formula": "MgBeS2", "space_group": "I-42d", "property": "large polarons", "method": {"name": "r²SCAN, by Fröhlich's model and Feynman's solution of it, from the band masses, the Born charges and the vibrations at Γ", "program": "dft", "known_error": "In our tests on six simple semiconductors and halides, the electrons' coupling lay within 20% of the value that follows from measurements in five (listed by Devreese, arXiv:cond-mat/0004497) and was half of it in CuCl (whose measured phonon we took from memory), and holes, edges of d or f bands and compounds of Pb, Bi or Po weren't tested."}, "notes": ["Masses are in electron masses, at the polar phonons' energy from each band edge, and α is the Fröhlich coupling. The model leaves out short-range forces, which can trap a carrier whatever its α.", "The remaining notes are on the crystal's structure and ground state.", "The gap in r²SCAN is typically 20 to 30% too narrow, by our tests."], "values": {"electron_frohlich_coupling": 0.864, "electron_polaron_binding_meV": 55, "electron_polaron_mass_m_e": 0.48, "hole_frohlich_coupling": 1.53, "hole_polaron_binding_meV": 98, "hole_polaron_mass_m_e": 1.5, "mean_longitudinal_polar_phonon_meV": 63}, "structure": {"cell": {"a": 5.361, "c": 10.105}, "sites": [["Mg", "4a", 0, 0, 0], ["Be", "4b", 0, 0, 0.5], ["S", "8d", 0.2986, 0.25, 0.125]], "relaxed_in": "r²SCAN", "starting_structure": "a calculated one from the Alexandria database"}, "ground_state": {"method": "r²SCAN", "program": "dft", "energy_above_hull_meV_per_atom": 63, "magnetic_order": "none"}, "notes_on_the_results": {"notes": ["ε∞ is 4.36 and ε₀ is 7.19, and 1/ε∞ − 1/ε₀, as a mean over directions, is 0.0903. The longitudinal polar modes that screen most lie between 46 and 73 meV.", "Electrons, at Γ: the conductivity mass is 0.42, and α uses ⟨√m⟩² = 0.41. Summed over the polar modes, α is 0.86, and with a mean phonon of 63 meV the length √(ħ/2mω) is 12.1 Å. The polaron is bound by 54.7 meV, and its mass is 0.48.", "Holes, at Γ: the conductivity mass is 1.1, and α uses ⟨√m⟩² = 1.3. Summed over the polar modes, α is 1.53, and with a mean phonon of 63 meV the length √(ħ/2mω) is 6.8 Å. The polaron is bound by 97.7 meV, and its mass is 1.5. By direction and band, the masses run from about 0.39 to 3.3 or more, so one mass stands for them only roughly. The band is no ellipsoid, and by a rough estimate its warping could change the polaron's mass by a tenth to a fifth.", "Each band within 0.12 eV of an edge is calculated out to 0.4 Å⁻¹ from it, and interpolated smoothly between the calculated directions. The conductivity mass is from the carriers' mean squared speed in those bands, by Boltzmann's weights. Their kT is set to two fifths of the phonons' energy, so that a parabolic band's current would be carried at that energy.", "For the coupling and the range of masses, a band is taken as a parabola in each direction, which understates α and the polaron's mass where it flattens further out. Where it doesn't reach the phonons' energy, the parabola is fitted where it comes nearest to that, and is rough. In the coupling, a split-off band counts by its Boltzmann factor at 300 K, or is left out if it's over 0.04 eV away and flat in some direction. A polaron's mass is the conductivity mass times the factor that Feynman's whole solution gives for the ellipsoid that best fits its band."]}, "run_times": {"this_property": ["r²SCAN DFPT Γ-point phonons, permittivity and Born charges with their ground state (8 atoms, 75 k-points, further k-points of its own for the field's response): 24 s on 4 vCPUs (AMD EPYC).", "r²SCAN single point with band energies, 2 runs (8 atoms, 75 k-points): 9 s (bands at 49 k-points) and 36 s (bands at 169 k-points) on 4 vCPUs.", "Together these used 4.6 vCPU-minutes."]}}